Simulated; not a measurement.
{"material": "amorphous Si₅₈Nb₃₀Zr₇Ti₅ oxide", "family": "optical oxide films and glasses", "design": {"base": "Si", "second": "Zr", "second_percent": 7, "third": "Ti", "third_percent": 5, "fourth": "Nb", "fourth_percent": 30}, "nominal_atomic_percent": {"Nb": 9.52, "O": 68.25, "Si": 18.41, "Ti": 1.59, "Zr": 2.22}, "method": "One cell of this glass, which learned potentials quenched from the melt and DFT then relaxed. One cell's values scatter about the glass's. Springs kept the hot anions from pairing. So fast a quench leaves more disorder than a real glass has, and the composition may really crystallise or unmix. VASP then calculated the cells in r²SCAN+rVV10 at one k-point, without spin. A learned potential proposes how the ions follow a strain or a field, and directions in which it slides are pinned. That can leave one cell's modulus a fifth too high. The moduli are Voigt's averages, an upper bound. Neighbours are counted within 1.32 times the cation's usual distance to its three nearest anions, and their means are over the cations. The mean bond length averages each kind of bond's median. The formation energy is from the elements' crystals and molecules, with no correction. The electrons' responses are plain r²SCAN's. The spectrum is of independent electrons on a finer mesh, with the empty bands raised by HSE06's shift. Tauc's line is fitted where α is 30,000 to 200,000 per cm, and no gap is given where it ends well below the cells' lowest transitions. The index is at 633 nm, from ε∞ in a finite field, with that spectrum's dispersion.", "check_against_measurements": {"summary": "Against measurements on dense films and bulk glasses of oxides and oxynitrides, this method's mean error, and its root-mean-square error in a change, were: density 1% low and 5% (45 cases); Young's modulus 18% low and 21% (29 cases); index 1% high and 3% (34 cases); dielectric constant κ 3% low and 37% (76 cases); Tauc gap 13% low and 23% (31 cases, and 1 with no value). Over amorphous materials of all sorts, they were 1% high and 2% for 50 bond lengths, and 1% high and 13% for 53 coordination numbers. No formation energy or thermal conductivity was compared.", "properties": {"density": {"bar": "met", "least_change_taken_as_resolved": "12%"}, "Young's modulus": {"bar": "missed, with an error in a change of 21% (23% among films), against a bar of 11% and 64% for predicting no change", "least_change_taken_as_resolved": "26%"}, "refractive index": {"bar": "missed, with an error in a change of 4.1% among films, against a bar of 3.5% and 19% for predicting no change", "least_change_taken_as_resolved": "7%"}, "dielectric constant κ": {"bar": "missed, with an error in a change of 37% (45% among films), against a bar of 15% and 90% for predicting no change", "least_change_taken_as_resolved": "57%"}, "Tauc gap": {"bar": "missed, with an error in a change of 23%, against a bar of 9% and 39% for predicting no change", "least_change_taken_as_resolved": "26%"}, "mean bond length": {"bar": "missed, with an error in a change of 2.7% among films, against a bar of 2% and 22% for predicting no change", "least_change_taken_as_resolved": "4%"}, "mean coordination number": {"bar": "missed, with an error in a change of 13% (15% among films), against a bar of 10% and 69% for predicting no change", "least_change_taken_as_resolved": "17%"}}}, "atoms_in_the_cell": {"Nb": 10, "O": 69, "Si": 19, "Ti": 1, "Zr": 2}, "density_g_per_cm3": 3.197, "youngs_modulus_gpa": 72.491, "mean_coordination": 4.562, "mean_bond_length_angstrom": 1.789, "formation_energy_ev_per_atom": -2.951, "bulk_modulus_gpa": 40.251, "shear_modulus_gpa": 30.209, "failures": [], "structure_from_the_learned_potential": {"cubic_cell_side_angstrom": 11.554, "positions_angstrom": {"Nb": [[10.299, 8.549, 3.428], [0.137, 2.651, 8.067], [10.948, 5.615, 11.329], [9.945, 11.44, 9.83], [5.891, 9.083, 3.165], [10.939, 5.568, 6.251], [1.544, 9.684, 6.953], [7.352, 2.348, 10.246], [7.794, 7.124, 5.76], [2.435, 7.683, 3.945]], "O": [[9.056, 8.313, 4.797], [4.249, 3.132, 7.782], [8.132, 5.554, 4.91], [3.642, 4.983, 9.55], [11.281, 5.226, 4.378], [2.556, 7.152, 10.918], [9.552, 6.432, 2.823], [10.619, 3.962, 7.233], [10.514, 1.312, 8.507], [0.79, 6.355, 7.032], [2.444, 7.773, 1.941], [10.02, 3.816, 2.517], [9.587, 1.049, 2.619], [1.84, 8.115, 8.741], [6.409, 1.648, 2.514], [9.164, 1.146, 10.975], [3.916, 1.485, 3.456], [7.491, 7.74, 7.698], [5.886, 6.662, 5.95], [5.66, 3.218, 10.06], [0.209, 1.931, 0.609], [6.903, 4.246, 2.841], [7.627, 2.896, 0.651], [9.693, 7.033, 11.168], [1.504, 11.052, 5.542], [0.392, 7.946, 3.889], [6.753, 8.897, 1.43], [5.29, 10.86, 2.777], [8.757, 10.785, 8.549], [4.974, 3.362, 1.231], [3.465, 5.468, 1.119], [2.624, 6.029, 4.261], [0.541, 5.564, 9.871], [4.785, 7.616, 0.622], [2.523, 3.219, 0.217], [1.791, 4.072, 7.579], [0.104, 5.619, 1.567], [5.881, 0.713, 4.895], [10.068, 4.082, 11.32], [4.313, 8.357, 3.646], [6.807, 0.683, 9.477], [6.81, 11.276, 6.982], [11.413, 9.427, 7.111], [6.661, 9.728, 4.828], [3.656, 5.586, 6.943], [6.926, 7.396, 3.707], [0.859, 2.812, 9.787], [2.759, 3.645, 2.766], [3.288, 3.344, 5.342], [7.124, 6.363, 1.207], [4.989, 7.493, 8.343], [10.435, 10.387, 3.681], [9.599, 9.797, 10.814], [2.208, 10.927, 8.358], [2.335, 0.893, 10.7], [1.076, 1.709, 6.773], [2.4, 8.475, 5.742], [8.423, 0.102, 4.853], [10.203, 8.723, 1.538], [1.482, 1.833, 4.188], [2.414, 9.836, 10.726], [5.903, 5.074, 8.165], [0.228, 11.112, 10.056], [10.803, 0.98, 5.059], [6.301, 9.724, 9.022], [6.754, 7.633, 10.419], [9.57, 6.64, 6.698], [0.266, 8.325, 10.991], [8.333, 3.192, 9.146]], "Si": [[10.287, 8.533, 11.499], [0.83, 0.935, 5.353], [10.686, 5.228, 2.862], [6.439, 8.114, 8.878], [7.136, 10.988, 8.507], [9.779, 0.289, 4.019], [1.463, 2.186, 11.173], [1.861, 11.13, 9.914], [5.353, 0.804, 3.383], [6.985, 11.22, 5.407], [4.867, 4.088, 8.973], [6.459, 3.099, 1.814], [2.876, 2.598, 3.963], [6.403, 7.607, 0.455], [5.16, 6.239, 7.297], [3.221, 3.936, 6.82], [3.311, 7.016, 0.825], [1.743, 8.431, 10.337], [3.454, 3.9, 1.333]], "Ti": [[7.672, 5.907, 2.937]], "Zr": [[2.112, 5.98, 8.69], [9.881, 2.35, 1.161]]}}, "structure_relaxed_by_dft": {"cubic_cell_side_angstrom": 11.326, "positions_angstrom": {"Nb": [[10.172, 8.484, 3.387], [0.156, 2.53, 7.731], [10.818, 5.565, 10.767], [9.726, 11.267, 9.621], [5.972, 8.694, 3.124], [10.329, 5.167, 5.759], [1.64, 9.509, 7.115], [6.867, 2.373, 10.114], [7.902, 6.99, 5.922], [2.49, 7.659, 4.161]], "O": [[9.2, 8.049, 5.021], [3.94, 2.94, 7.617], [8.606, 5.391, 4.738], [3.225, 5.05, 9.006], [11.186, 4.921, 4.005], [3.006, 7.237, 10.974], [9.66, 6.634, 2.725], [10.283, 3.534, 6.667], [10.24, 1.285, 8.251], [0.302, 6.241, 6.47], [2.537, 7.929, 2.179], [9.409, 4.235, 2.168], [9.443, 1.418, 2.71], [2.028, 8.014, 8.691], [6.226, 1.487, 2.458], [8.92, 1.152, 10.796], [3.641, 1.186, 2.979], [7.341, 7.841, 7.608], [6.118, 6.216, 5.839], [5.15, 3.212, 10.001], [0.224, 2.174, 0.59], [6.744, 4.086, 3.014], [7.378, 2.914, 0.684], [9.534, 6.957, 11.004], [1.642, 10.541, 5.436], [0.536, 8.309, 3.998], [7.147, 8.643, 1.456], [5.236, 10.38, 2.53], [8.346, 10.635, 8.508], [4.794, 3.323, 1.359], [3.497, 5.527, 1.497], [2.433, 5.965, 4.155], [0.494, 5.626, 9.21], [5.033, 7.575, 1.291], [2.465, 3.561, 0.053], [1.611, 3.992, 6.928], [0.253, 5.467, 1.244], [5.384, 0.481, 4.718], [9.89, 4.042, 10.782], [4.428, 8.092, 3.987], [6.334, 0.697, 9.415], [6.418, 11.078, 6.885], [11.286, 9.505, 7.49], [6.749, 9.562, 4.672], [3.688, 5.317, 6.437], [7.07, 7.102, 3.658], [0.912, 2.817, 9.427], [2.434, 3.442, 2.618], [3.327, 2.943, 5.037], [7.209, 6.037, 1.157], [4.88, 7.251, 7.994], [9.437, 10.216, 3.407], [9.6, 9.586, 10.54], [2.38, 10.785, 8.376], [2.419, 1.07, 10.645], [1.134, 1.395, 6.642], [2.361, 7.906, 6.188], [8.01, 0.56, 4.86], [10.51, 8.742, 1.516], [1.331, 1.527, 4.029], [2.366, 9.751, 10.741], [5.678, 4.802, 8.057], [0.281, 11.171, 9.963], [10.567, 0.521, 5.045], [5.883, 9.542, 8.945], [6.452, 7.408, 10.268], [9.08, 6.051, 7.001], [0.456, 7.913, 10.761], [7.847, 3.118, 8.946]], "Si": [[10.307, 8.383, 11.305], [0.828, 0.6, 5.239], [10.603, 5.289, 2.546], [6.171, 7.965, 8.742], [6.735, 10.81, 8.426], [9.353, 0.404, 3.97], [1.477, 2.381, 10.902], [1.899, 11.057, 9.909], [5.1, 0.543, 3.131], [6.69, 11.075, 5.316], [4.438, 4.001, 8.786], [6.27, 3.009, 1.92], [2.7, 2.289, 3.687], [6.556, 7.402, 0.571], [5.129, 5.93, 7.045], [3.129, 3.699, 6.432], [3.462, 7.084, 1.188], [1.976, 8.251, 10.3], [3.311, 3.963, 1.367]], "Ti": [[7.799, 5.583, 2.879]], "Zr": [[1.905, 6.093, 7.77], [9.619, 2.48, 1.03]]}}, "run_times": ["melt and quench on the learned potential PET-MAD-S 1.6, 6 runs (97 to 104 atoms): 5,026 to 5,818 s each on 4 vCPUs (AMD EPYC).", "r²SCAN+rVV10 relaxation in VASP, 6 runs (97 to 104 atoms): 557 to 1,941 s each on 16 vCPUs (AMD EPYC, Intel Xeon).", "r²SCAN response to a field in VASP, 4 runs (97 to 104 atoms): 1,864 to 3,602 s each on 16 vCPUs (AMD EPYC, Intel Xeon).", "r²SCAN response to a field in VASP (again, by damped steps, as the Born charges had missed their sum rule), 2 runs (101 to 104 atoms): 4,448 to 4,746 s each on 16 vCPUs (AMD EPYC).", "r²SCAN+rVV10 force constants in VASP, 4 runs (97 to 104 atoms): 477 to 932 s each on 16 vCPUs (AMD EPYC, Intel Xeon).", "r²SCAN+rVV10 elastic constants in VASP, 5 runs (101 to 104 atoms): 850 to 1,413 s each on 16 vCPUs (AMD EPYC, Intel Xeon).", "HSE06 levels in VASP, 4 runs (97 to 104 atoms): 177 to 315 s each on 16 vCPUs (AMD EPYC, Intel Xeon).", "r²SCAN optical spectrum in VASP, 4 runs (97 to 104 atoms): 668 to 1,045 s each on 16 vCPUs (AMD EPYC).", "r²SCAN+rVV10 elastic constants in VASP, with no result: 825 s on 16 vCPUs (Intel Xeon)."]}